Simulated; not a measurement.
{"formula": "Pd7In2Ga2", "space_group": "P-1", "property": "Bader charges", "method": {"name": "r²SCAN, with Bader's analysis of the density", "program": "our DFT code", "known_error": "In our tests on over 100 crystals, our DFT code's and VASP's mean charges of an element differed by 0.01 e in the median, and by about 0.3 e at most, in perchlorates, where our DFT code's match a calculation with all the electrons."}, "notes": ["Sites are numbered by element in the order of the structure's list, and are given only where an element's atoms differ by 0.05 e or more.", "A Bader charge is not an oxidation state: in a salt it's usually smaller, and in an alloy it also counts how the atoms share the space.", "Our own script averages the atoms' charges, and gives any maximum of the density on a bond between two like atoms of a non-metal or metalloid to those atoms.", "Electrons between the atoms, as in an electride, count as an atom's unless the density has a maximum there."], "values": {"mean_charges_e": {"Pd": -0.39, "In": 0.75, "Ga": 0.63}, "charges_of_unlike_sites_e": {"Pd1": -0.37, "Pd2": -0.36, "Pd3": -0.41, "Pd4": -0.43}, "mean_basin_volumes_Å3": {"Pd": 17.3, "In": 16.1, "Ga": 11.9}}, "structure": {"cell": {"a": 4.642, "b": 6.601, "c": 6.823, "alpha": 113, "beta": 106.89, "gamma": 97.23}, "sites": [["Pd", "1a", 0, 0, 0], ["Pd", "2i", 0.2552, 0.4575, 0.2924], ["Pd", "2i", 0.2625, 0.128, 0.4907], ["Pd", "2i", 0.3853, 0.6942, 0.0331], ["In", "2i", 0.3073, 0.8124, 0.6961], ["Ga", "2i", 0.0425, 0.2788, 0.8129]], "relaxed_in": "r²SCAN", "starting_structure": "a calculated one from the Alexandria database"}, "ground_state": {"method": "r²SCAN", "program": "our DFT code", "energy_above_hull_meV_per_atom": 66, "magnetic_order": "none"}, "run_times": {"this_property": ["Our DFT code, r²SCAN single point with Bader charges (11 atoms, 588 k-points): 36 s on 16 vCPUs (Intel Xeon)."]}}